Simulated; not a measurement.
{"formula": "RbLiNpO3", "space_group": "Cmcm", "property": "relaxed structure and formation energy", "method": {"name": "r²SCAN+U (U = 1 eV on Np)", "program": "our DFT code", "known_error": "On 18 oxides and halides of Np and Pu in our tests, each left out of the fit of its elements' energies, it missed measured formation enthalpies by 0.04 eV per atom on average, but, partly against estimated enthalpies, it put some halides 0.05 to 0.27 too low."}, "notes": ["A learned potential took the relaxation's first steps, and DFT finished it. No distortion of lower symmetry was looked for, except any that an order of spins or orbitals brings, so the crystal may be unstable against one.", "The values with spin–orbit coupling rest on a further run, with no atom moved and the spins started along c. All the others leave it out.", "The hull is built from a list of measured and predicted phases of these elements, in the same method. Most of those were relaxed by a learned potential and then loosely by DFT, which in a few left the potential's cell as it was.", "The energies of the metals with a U, and of O₂, F₂ and Cl₂, each have a shift that is fitted to measured formation enthalpies.", "A label such as O1 counts that element's sites, in the structure's order.", "The formation energy is relative to bcc Rb, bcc Li, Np's fitted energy and O₂'s fitted energy.", "Our list of phases has no other structure of this formula, so none was compared.", "The moments on neptunium are the spins alone, without the orbital moment, which opposes the spin and is usually as large or larger. The real moments on neptunium, and their order, may be quite different, or they may vanish.", "Neptunium has no stable isotope, so this crystal is radioactive.", "The formation energy isn't corrected for spin–orbit coupling.", "In our tests on NpO₂ and PuO₂, the gap in r²SCAN+U was 0.9 to 1.4 eV too narrow (against the measured gaps in McCleskey et al., J. Appl. Phys. 113, 013515, 2013).", "r²SCAN+U can choose the wrong magnetic order, or give one to a crystal that really has none."], "caution": "Some of these results are doubtful; see the notes after them.", "structure": {"cell": {"a": 3.548, "b": 12.343, "c": 8.965}, "sites": [["Rb", "4c", 0, 0.2671, 0.25], ["Li", "4c", 0, 0.5456, 0.25], ["Np", "4a", 0, 0, 0], ["O", "4c", 0, 0.9658, 0.25], ["O", "8f", 0, 0.3938, 0.5552]], "relaxed_in": "r²SCAN+U (U = 1 eV on Np)", "before_relaxation": {"source": "a calculated one from the Alexandria database", "space_group": "Cmcm", "cell": {"a": 3.546, "b": 12.579, "c": 8.932}, "sites": [["Rb", "4c", 0, 0.2695, 0.25], ["Li", "4c", 0, 0.5452, 0.25], ["Np", "4a", 0, 0, 0], ["O", "4c", 0, 0.9674, 0.25], ["O", "8f", 0, 0.3958, 0.5507]]}}, "values": {"formation_energy_eV_per_atom": -2.716, "energy_above_hull_meV_per_atom": 0, "band_gap_eV": 1.86, "gap_is_direct": true, "least_direct_gap_eV": 1.86, "density_g_per_cm3": 6.39, "volume_Å3_per_atom": 16.36, "magnetic_order": "antiferromagnetic", "kind_of_order_is_decided_in_this_method": true, "net_moment_μB_per_formula_unit": 0.0, "band_gap_with_spin_orbit_eV": 1.82, "dimensions_of_bonding": 3, "is_polar": false, "nearest_neighbours_Å": {"Li–O": 1.9, "Np–O": 2.26, "Rb–O": 3.03}, "neighbours": {"Rb": "8 O (2 at 3.03, 2 at 3.15 and 4 at 3.18 Å) [1 more O at 3.72 Å]", "Li": "4 O (2 at 1.90 and 2 at 2.03 Å) [LiO₄, with angles of 101, 122 and 134°]", "Np": "6 O (4 at 2.26 and 2 at 2.28 Å) [NpO₆ octahedron, angles 77 to 103°]", "O1": "2 Li at 2.03 Å (122° apart), 2 Np at 2.28 Å and 2 Rb at 3.03 Å", "O2": "1 Li at 1.90 Å, 2 Np at 2.26 Å and 3 Rb (1 at 3.15 and 2 at 3.18 Å)"}, "shortest_distances_of_other_pairs_Å": {"Li–Np": 2.91, "Rb–Li": 3.26, "Rb–Rb": 3.55, "Li–Li": 3.55, "Np–Np": 3.55, "Rb–Np": 3.99}, "lowest_mixture_of_other_formulas": [{"formula": "RbLi6NpO6", "space_group": "R-3m", "share_of_atoms": 0.389, "formation_energy_eV_per_atom": -2.408, "structure_is_by_analogy": true}, {"formula": "NpO2", "space_group": "Fm-3m", "share_of_atoms": 0.361, "formation_energy_eV_per_atom": -3.662, "structure_is_from": "the Materials Project"}, {"formula": "Rb5NpO5", "space_group": "C2/m", "share_of_atoms": 0.204, "formation_energy_eV_per_atom": -2.069, "structure_is_from": "Alexandria"}, {"formula": "Rb", "share_of_atoms": 0.046}], "energy_above_that_mixture_meV_per_atom": -36}, "repeats": [{"of": "relaxation and ground state", "report": ["VASP relaxed RbLiNpO₃ again in r²SCAN+U, from our DFT code's structure and magnetic order, with VASP's own PAW files. Our DFT code's values are in brackets.", "It has space group Cmcm, with a = 3.552 Å (3.548 Å), b = 12.341 Å (12.343 Å), c = 8.973 Å (8.965 Å), and no atom shifted by more than 0.007 Å within the cell.", "Formation energy: −2.708 eV per atom (−2.716).", "Volume: 16.39 Å³ per atom (16.36).", "Gap: 1.87 eV (1.86).", "Largest site moment: 2.63 μB (2.63).", "VASP's U acts within its atomic spheres, on other orbitals than our DFT code's, so the codes differ more than they would without a U. VASP's fitted energies for Np and O were matched to our DFT code's results, so the formation energies agree partly by construction.", "The repeat ended in the magnetic order that it was started in.", "VASP can't search for the lowest filling of the f orbitals, so it was started from the one that our DFT code found, and kept that. Started from free atoms instead, it finds another filling, with a gap of about 2.0 eV, 15 meV per atom higher."], "run_times": {"this_calculation": ["The learned potential PET-OMat, finite-difference Hessian to precondition DFT's relaxation (12 atoms): 12 s on 4 vCPUs (AMD EPYC)."]}}], "notes_on_the_results": {"notes": ["Through its 4 O, Li shares edges with 4 Np, and corners with 2 Li (Li–O–Li 122°). Through its 6 O, Np shares edges with 4 Li and 2 Np, and corners with 2 Np (Np–O–Np 159°). That count leaves out Rb.", "Occupations of the f shells' natural orbitals, out of 1 for each spin, with U = 1 eV on Np: Np, majority 1.00, 0.99 × 2, 0.17, 0.12 × 2, 0.00 and minority 0.13, 0.09 × 2, 0.04, 0.03 × 2, 0.00. These 5f orbitals are found without spin–orbit coupling, which would mix them, so the real states are combinations of them.", "The electrons with a U may settle in several states, and this is the lowest that a search found in this cell.", "The band gap is direct, at the zone-boundary point k = (0.5, 0.5, 0). The valence bands are as high at a point near k = (0.51, 0.04, 0.5), to within 0.01 eV. Here k is in the reciprocal axes of the conventional cell."]}, "run_times": {"relaxation_and_ground_state": ["The learned potential PET-OMat, first guess at the structure, which DFT may not use (12 atoms): 7 s on 4 vCPUs (Intel Xeon).", "Our DFT code, r²SCAN+U single point, 14 runs: from 18 s (12 atoms, 48 k-points, spin-polarised, light settings) to 95 s (24 atoms, 40 k-points, spin-polarised, light settings) on 4 vCPUs (Intel Xeon), summing to 9.7 min.", "Our DFT code, r²SCAN+U single point, 6 runs (spin-polarised): from 22 s (24 atoms, 40 k-points, light settings) to 3.3 min (48 atoms, 36 k-points, light settings) on 16 vCPUs (Intel Xeon), summing to 6.6 min.", "Our DFT code, r²SCAN+U search for the lowest filling of the orbitals, 2 runs (12 atoms, 20 k-points, spin-polarised, light settings): 32 s to 3.6 min each on 4 vCPUs (Intel Xeon).", "Our DFT code, r²SCAN+U relaxation (12 atoms, 81 k-points, spin-polarised, 8 steps): 1.7 min on 16 vCPUs (Intel Xeon).", "Our DFT code, r²SCAN+U single point with band energies, 2 runs (12 atoms, 270 k-points, spin-polarised): 70 s (bands at 39 k-points) and 92 s (bands at 107 k-points) on 16 vCPUs (Intel Xeon).", "Our DFT code, r²SCAN+U single point with band energies (12 atoms, 48 k-points, bands at 12 k-points, spin-polarised): 66 s on 4 vCPUs (Intel Xeon).", "Our DFT code, r²SCAN+U+SOC single point with band energies (12 atoms, 48 k-points, bands at 12 k-points): 2.1 min on 16 vCPUs (Intel Xeon).", "Together these used 4.5 vCPU-hours."]}}